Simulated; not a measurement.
{"formula": "Ba2LaAg5Se6", "space_group": "C2/m", "property": "electric field gradients and quadrupole couplings", "method": {"name": "r²SCAN+rVV10", "program": "dft", "known_error": "In our tests on 74 crystals, 83 quadrupole couplings of various elements lay typically 10% from the measured ones, and within 25% four times in five, though small ones can be far off."}, "notes": ["The gradients are for atoms at rest. Vzz is the tensor's principal value of largest size. A coupling is the size of eQVzz/h, for the isotope's tabulated quadrupole moment Q (Stone, IAEA, INDC(NDS)-0833, 2021). A site's number counts its element's sites in the structure's order.", "The remaining notes are on the crystal's structure and ground state.", "r²SCAN+rVV10 puts Cu's and Ag's filled d levels too high, so such a compound's gap is typically 0.6 to 1.1 eV too narrow, and can close."], "caution": "Some of these results are doubtful; see the notes after them.", "structure": {"cell": {"a": 14.328, "b": 4.417, "c": 11.49, "beta": 92.95}, "sites": [["Ag", "2a", 0, 0, 0], ["Ag", "4i", 0.0253, 0, 0.2529], ["Ag", "4i", 0.3668, 0, 0.0318], ["Ba", "4i", 0.2484, 0, 0.7136], ["La", "2d", 0, 0.5, 0.5], ["Se", "4i", 0.1366, 0, 0.449], ["Se", "4i", 0.1627, 0, 0.096], ["Se", "4i", 0.4189, 0, 0.2546]], "relaxed_in": "r²SCAN+rVV10", "starting_structure": "a calculated one, made by putting other elements into a structure from the Materials Project or the Crystallography Open Database and relaxing it with the learned potential PET-OMat"}, "values": {"sites": {"Ag1": {"Vzz_1e21_V_per_m2": -13.1, "asymmetry": 0.22}, "Ag2": {"Vzz_1e21_V_per_m2": 1.46, "asymmetry": 0.56}, "Ag3": {"Vzz_1e21_V_per_m2": 10.8, "asymmetry": 0.07}, "Ba": {"Vzz_1e21_V_per_m2": -2.76, "asymmetry": 0.87, "isotope": "137Ba", "quadrupole_coupling_size_MHz": 15.7, "highest_NQR_line_MHz": 8.81}, "La": {"Vzz_1e21_V_per_m2": 3.33, "asymmetry": 0.83, "Vzz_axis": "at 46° to its shortest bond (to Se)", "isotope": "139La", "quadrupole_coupling_size_MHz": 16.6, "highest_NQR_line_MHz": 3.3}, "Se1": {"Vzz_1e21_V_per_m2": 8.89, "asymmetry": 0.16}, "Se2": {"Vzz_1e21_V_per_m2": 9.93, "asymmetry": 0.19}, "Se3": {"Vzz_1e21_V_per_m2": -3.86, "asymmetry": 0.92}}}, "ground_state": {"method": "r²SCAN+rVV10", "program": "dft", "energy_above_hull_meV_per_atom": 0, "magnetic_order": "none"}, "notes_on_the_results": {"notes": ["Where the asymmetry is near 1, Vzz's sign and axis say little."]}, "run_times": {"this_property": ["r²SCAN+rVV10 single point with electric field gradients (14 atoms, 108 k-points): 21 s on 16 vCPUs (AMD EPYC)."]}}